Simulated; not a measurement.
{"formula": "Ga2SnO4", "space_group": "Ama2", "property": "surface energy and band edges", "of": {"face": "(1 0 0)", "termination": "half a plane of SnO, with O at 1.52 Å beneath it as cut"}, "method": {"name": "r²SCAN on a slab, with HSE06 for the band edges that are marked so", "program": "dft", "known_error": "In our tests on ten faces, ionisation energies were on average 0.4 eV off in HSE06 and 0.8 in r²SCAN, and up to 1.1 and 1.7 too low (MgO), and seven faces' affinities 0.3 and 0.4 eV off on average, and up to 0.9 and 1.2; the surface energy is untested."}, "notes": ["The cut parts groups that share a corner in the crystal, and leaves the bridging O on only one of them. Such a face may bond again in a way that wasn't found, and lie much lower.", "The cut leaves half of one plane on each side, and a face that ends in a whole plane can have very different values.", "The slab is bare and stoichiometric. A learned potential (PET-OMat) chose its cut and starting positions, from which r²SCAN relaxed it, with its middle held. A reconstruction may have been missed.", "The values leave out spin–orbit coupling.", "The remaining notes are on the crystal's structure and ground state.", "The gap in r²SCAN is typically 20 to 30% too narrow, by our tests."], "values": {"surface_energy_J_per_m2": 0.75, "ionisation_energy_eV": 6.79, "electron_affinity_eV": 3.3, "ionisation_energy_hse06_eV": 7.18, "electron_affinity_hse06_eV": 3.01, "gap_at_face_eV": 3.49, "tensile_surface_stress_averaged_over_directions_N_per_m": 0.1, "outer_atoms_move_out_from_slab_middle_A": {"Sn": -0.21, "O": 0.05}}, "structure": {"cell": {"a": 8.456, "b": 9.568, "c": 5.162}, "sites": [["Ga", "8c", 0.0514, 0.1704, 0], ["Sn", "4b", 0.25, 0.0469, 0.4752], ["O", "4a", 0, 0, 0.1324], ["O", "4b", 0.25, 0.1855, 0.158], ["O", "8c", 0.07, 0.1895, 0.647]], "relaxed_in": "r²SCAN", "starting_structure": "a calculated one, made by putting other elements into a structure from the Materials Project or the Crystallography Open Database and relaxing it with the learned potential PET-OMat", "slab": {"atoms": 84, "thickness_A": 25.4, "surface_cell": {"a": 5.16, "b": 9.57, "gamma": 90.0}}}, "ground_state": {"method": "r²SCAN", "program": "dft", "energy_above_hull_meV_per_atom": 69, "magnetic_order": "none"}, "notes_on_the_results": {"notes": ["The cut breaks 4.0 Ga–O (1.87 Å) and 4.0 Sn–O (2.23 Å) bonds per nm², besides 4.0 Sn–O (2.79 Å) contacts, for the two new faces together.", "Another cut of this face gives 0.75 J/m², as the mean of its two sides."]}, "run_times": {"this_property": ["The learned potential PET-OMat, first guess at the structure, which DFT may not use (14 atoms): 8 s on 4 vCPUs (Intel Xeon).", "The learned potential PET-OMat, screening and relaxations of candidate slabs, 4 runs (at most 128 atoms): from 92 s (1 face) to 13 min (13 faces) on 16 vCPUs (AMD EPYC), summing to 21 min.", "r²SCAN single point, 13 runs (cell with vacuum): from 13 s (56 atoms, 6 k-points) to 3.4 min (70 atoms, 70 k-points) on 16 vCPUs, summing to 13 min.", "r²SCAN single point, 12 runs: from 8 s (14 atoms, 72 k-points) to 3.1 min (56 atoms, 12 k-points, cell with vacuum) on 4 vCPUs, summing to 9.2 min.", "r²SCAN relaxation in a fixed cell, 3 runs (cell with vacuum): from 56 s (28 atoms, 12 k-points, 6 steps) to 1.8 min (42 atoms, 8 k-points, 8 steps) on 4 vCPUs, summing to 4.2 min.", "r²SCAN relaxation in a fixed cell, 7 runs (cell with vacuum): from 29 s (42 atoms, 12 k-points, 6 steps) to 4.4 min (140 atoms, 4 k-points, 10 steps) on 16 vCPUs (Intel Xeon), summing to 10 min.", "r²SCAN single point with band energies, 5 runs (cell with vacuum): from 47 s (42 atoms, 16 k-points, bands at 38 k-points) to 5.5 min (140 atoms, 8 k-points, bands at 13 k-points) on 16 vCPUs (Intel Xeon), summing to 13 min.", "r²SCAN single point with band energies, 2 runs (14 atoms, bands at 1 k-point): 5 s (32 k-points) and 6 s (48 k-points) on 4 vCPUs (AMD EPYC).", "HSE06 single point (14 atoms, 32 k-points): 13 s on 16 vCPUs (AMD EPYC).", "HSE06 single point, 5 runs (cell with vacuum): from 55 s (28 atoms, 9 k-points) to 4.4 min (84 atoms, 3 k-points) on 16 vCPUs (Intel Xeon), summing to 10 min.", "Together these used 19 vCPU-hours.", "These runs were for 6 cuts of its faces together."]}}